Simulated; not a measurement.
{"formula": "MgAu4In", "space_group": "Cmmm", "property": "electric field gradients and quadrupole couplings", "method": {"name": "r²SCAN", "program": "dft", "known_error": "These runs use's own PAW data, which differ from the ground state's."}, "notes": ["The gradients are for atoms at rest. Vzz is the tensor's principal value of largest size. A coupling is the size of eQVzz/h, for the isotope's tabulated quadrupole moment Q (Stone, IAEA, INDC(NDS)-0833, 2021). A site's number counts its element's sites in the structure's order.", "Spin–orbit coupling is left out, which can move the gradients at and beside Au and In. In our tests it moved some heavy elements' by next to nothing, and Bi's in Bi₂Se₃ by over half."], "caution": "Some of these results are doubtful; see the notes after them.", "values": {"sites": {"Mg": {"Vzz_1e21_V_per_m2": -0.67, "asymmetry": 0.22, "isotope": "25Mg", "quadrupole_coupling_size_MHz": 3.24, "highest_NQR_line_MHz": 0.962}, "Au1": {"Vzz_1e21_V_per_m2": -14.2, "asymmetry": 0.18, "Vzz_axis": "along b (along its bonds to Au and Mg)", "isotope": "197Au", "quadrupole_coupling_size_MHz": 188, "highest_NQR_line_MHz": 94.6}, "Au2": {"Vzz_1e21_V_per_m2": -11.6, "asymmetry": 0.1, "Vzz_axis": "along b (along its bonds to Au and In)", "isotope": "197Au", "quadrupole_coupling_size_MHz": 154, "highest_NQR_line_MHz": 77.1}, "In": {"Vzz_1e21_V_per_m2": -0.73, "asymmetry": 0.8, "isotope": "115In", "quadrupole_coupling_size_MHz": 13.6, "highest_NQR_line_MHz": 2.14}}}, "structure": {"cell": {"a": 5.007, "b": 8.778, "c": 4.993}, "sites": [["Mg", "2a", 0, 0, 0], ["Au", "4i", 0, 0.3351, 0], ["Au", "4j", 0, 0.1625, 0.5], ["In", "2c", 0.5, 0, 0.5]], "relaxed_in": "r²SCAN", "starting_structure": "a calculated one from the Alexandria database"}, "ground_state": {"method": "r²SCAN", "program": "dft", "energy_above_hull_meV_per_atom": 36, "magnetic_order": "none"}, "notes_on_the_results": {"notes": ["By Löwdin's projections in the DFT code, Au1's d orbitals hold 9.77 electrons, and dxy + dx²−y² − (dxz + dyz)/2 − dz² is 0.00, with z along the axis of Vzz; Au2's d orbitals hold 9.75 electrons, and dxy + dx²−y² − (dxz + dyz)/2 − dz² is +0.02, with z along the axis of Vzz. These counts move charge from anions to cations, so they compare only between sites with like neighbours, and to about 0.03 electron. A positive imbalance makes Vzz more positive, but uneven p orbitals, which aren't counted, often outweigh it.", "The gradient at Au1 and Au2 is less sure than the known error says. Those of linear gold(I) were 11 to 38% too small, and those of square-planar gold(III) up to 1.9 mm/s off, most of all where the measured one is near zero.", "At Mg and In, a coarser mesh of k-points may change the gradient by up to a quarter, or by 0.04 × 10²¹ V/m² where it is small.", "Where the asymmetry is near 1, Vzz's sign and axis say little.", "The remaining notes are on the crystal's structure and ground state.", "The crystal's relaxation began in space group C2/m with 6 atoms in the primitive cell, and ended within 0.03 Å of the higher symmetry of space group Cmmm."]}, "run_times": {"this_property": ["r²SCAN single point with electric field gradients (6 atoms, 3,584 k-points): 31 s on 16 vCPUs (Intel Xeon).", "r²SCAN single point with electric field gradients on a coarser k-mesh as a check (6 atoms, 1,800 k-points): 58 s on 4 vCPUs (Intel Xeon).", "r²SCAN single point (6 atoms, 800 k-points): 21 s on 4 vCPUs (AMD EPYC).", "Together these used 14 vCPU-minutes."]}}